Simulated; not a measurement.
{"formula": "K2Zn3O4", "space_group": "C2/c", "property": "phonon spectrum", "method": {"name": "harmonic phonons by finite displacements in r²SCAN", "program": "The DFT code for the forces and phonopy 4.13 for the interpolation, with our own scripts for the force constants and sums", "known_error": "In our tests of r²SCAN on insulators without moments, the highest optical frequency at Γ, without any longitudinal shift, was typically 1.3% from the measured one (91 crystals) and the entropy at 298 K 1.2% (62), with nine in ten within about 6 and 4%, but one soft polar mode was 30% too low."}, "notes": ["The force constants are from frozen waves at 6 distinct wavevectors, on a superlattice that is at least 11 Å across.", "The LO–TO splitting is from Born charges and ε∞ found by perturbation theory with r²SCAN.", "The sums over the modes are given whether or not the crystal survives to each temperature, and leave out anharmonicity and thermal expansion.", "An instability between the calculated wavevectors could be missed, as could a weak one to a uniform strain.", "The Debye temperature is that of a Debye spectrum with the same mean frequency, and can lie far from the usual one, which rests on the sound waves.", "The dispersion's lines are in the reciprocal axes of the conventional cell, and run from Γ up to the wave that doubles the primitive cell. A point with * is interpolated, which is least sure for the lowest branches, and can make a real mode imaginary. At ζ = 0 the longitudinal modes have their shift for that direction.", "Wavevectors q are in the reciprocal axes of the conventional cell.", "The remaining notes are on the crystal's structure and ground state.", "The gap of an oxide of Zn, Cd, In or tetravalent Sn in r²SCAN is often half the real one."], "values": {"has_imaginary_modes": false, "highest_frequency_cm-1": 641, "optical_frequencies_at_gamma_cm-1": [83, 87, 87, 94, 107, 111, 112, 116, 119, 121, 127, 129, 135, 135, 152, 153, 158, 158, 170, 172, 174, 182, 205, 217, 220, 223, 224, 235, 253, 258, 260, 310, 312, 350, 354, 364, 377, 384, 388, 412, 424, 438, 452, 458, 477, 514, 516, 549, 573, 586, 641], "frequencies_at_zone_boundary_cm-1": {"q = (1, 0, 0)": [49, 52, 58, 76, 83, 84, 88, 104, 107, 110, 120, 122, 126, 127, 131, 136, 144, 145, 146, 150, 163, 164, 165, 169, 180, 209, 216, 221, 222, 228, 245, 249, 258, 300, 313, 314, 353, 354, 366, 382, 395, 404, 416, 424, 425, 461, 464, 512, 527, 541, 553, 570, 590, 640], "q = (1/2, 1/2, 0)": [52, 64, 74, 86, 87, 93, 94, 107, 107, 110, 117, 118, 122, 128, 135, 136, 144, 145, 151, 163, 163, 165, 176, 178, 179, 199, 202, 229, 232, 242, 242, 247, 257, 269, 302, 313, 343, 371, 380, 384, 387, 409, 415, 418, 435, 457, 462, 468, 523, 548, 573, 573, 622, 622], "q = (0, 0, 1/2)": [66, 66, 77, 77, 93, 93, 103, 103, 112, 112, 116, 116, 128, 128, 138, 138, 146, 146, 152, 152, 165, 165, 176, 176, 180, 180, 205, 205, 218, 218, 247, 247, 265, 265, 322, 322, 336, 336, 372, 372, 398, 398, 424, 424, 458, 458, 499, 499, 530, 530, 533, 533, 632, 632], "q = (1, 0, 1/2)": [72, 72, 79, 79, 89, 89, 98, 98, 111, 111, 119, 119, 125, 125, 134, 134, 148, 148, 160, 160, 166, 166, 174, 174, 186, 186, 200, 200, 223, 223, 245, 245, 271, 271, 323, 323, 331, 331, 379, 379, 391, 391, 427, 427, 460, 460, 492, 492, 532, 532, 535, 535, 630, 630], "q = (1/2, 1/2, 1/2)": [74, 75, 81, 86, 93, 100, 101, 104, 104, 110, 110, 119, 128, 129, 132, 136, 140, 148, 149, 156, 168, 168, 180, 184, 191, 195, 211, 216, 222, 224, 242, 245, 247, 256, 317, 321, 346, 347, 378, 380, 392, 401, 416, 428, 449, 458, 468, 468, 531, 532, 558, 560, 628, 629]}, "dispersion_cm-1": {"(ζ, 0, 0)": {"ζ = 0": [0, 0, 0, 83, 87, 87, 94, 111, 111, 112, 116, 119, 121, 127, 129, 135, 135, 152, 153, 158, 158, 170, 172, 181, 182, 205, 217, 220, 224, 224, 235, 253, 258, 299, 310, 321, 350, 354, 364, 384, 388, 409, 412, 424, 438, 452, 477, 514, 516, 543, 549, 573, 590, 641], "ζ = 1/2*": [28, 32, 52, 78, 83, 84, 92, 107, 108, 113, 118, 120, 121, 125, 132, 139, 142, 147, 150, 159, 163, 164, 169, 171, 181, 208, 216, 220, 223, 226, 239, 252, 258, 300, 312, 317, 351, 354, 365, 383, 391, 407, 414, 424, 431, 458, 470, 512, 523, 542, 551, 572, 590, 640], "ζ = 1": [49, 52, 58, 76, 83, 84, 88, 104, 107, 110, 120, 122, 126, 127, 131, 136, 144, 145, 146, 150, 163, 164, 165, 169, 180, 209, 216, 221, 222, 228, 245, 249, 258, 300, 313, 314, 353, 354, 366, 382, 395, 404, 416, 424, 425, 461, 464, 512, 527, 541, 553, 570, 590, 640]}, "(0, ζ, 0)": {"ζ = 0": [0, 0, 0, 83, 87, 91, 94, 107, 111, 112, 116, 119, 121, 127, 129, 135, 135, 153, 154, 158, 158, 172, 174, 182, 185, 205, 218, 223, 224, 234, 235, 253, 258, 260, 310, 312, 354, 364, 377, 384, 388, 393, 412, 438, 440, 454, 458, 481, 516, 549, 573, 582, 586, 641], "ζ = 1/2*": [58, 62, 71, 83, 84, 98, 101, 101, 104, 111, 114, 122, 126, 128, 130, 138, 139, 145, 151, 163, 166, 167, 172, 175, 182, 200, 202, 228, 233, 242, 242, 247, 261, 265, 301, 314, 343, 373, 380, 383, 389, 403, 418, 424, 429, 459, 461, 467, 523, 548, 573, 574, 621, 622], "ζ = 1": [49, 52, 58, 76, 83, 84, 88, 104, 107, 110, 120, 122, 126, 127, 131, 136, 144, 145, 146, 150, 163, 164, 165, 169, 180, 209, 216, 221, 222, 228, 245, 249, 258, 300, 313, 314, 353, 354, 366, 382, 395, 404, 416, 424, 425, 461, 464, 512, 527, 541, 553, 570, 590, 640]}, "(0, 0, ζ)": {"ζ = 0": [0, 0, 0, 83, 87, 87, 98, 110, 112, 114, 116, 119, 121, 127, 129, 135, 135, 152, 153, 158, 159, 170, 172, 174, 182, 205, 217, 220, 223, 224, 235, 253, 258, 262, 310, 334, 350, 354, 364, 380, 384, 412, 424, 432, 438, 452, 477, 514, 516, 520, 549, 573, 610, 641], "ζ = 1/4*": [34, 44, 72, 87, 92, 94, 94, 100, 107, 114, 119, 121, 123, 125, 133, 139, 139, 147, 148, 151, 154, 165, 177, 179, 181, 204, 205, 218, 220, 228, 233, 255, 255, 265, 312, 330, 344, 347, 365, 378, 396, 402, 414, 435, 445, 459, 484, 514, 517, 522, 544, 555, 621, 638], "ζ = 1/2": [66, 66, 77, 77, 93, 93, 103, 103, 112, 112, 116, 116, 128, 128, 138, 138, 146, 146, 152, 152, 165, 165, 176, 176, 180, 180, 205, 205, 218, 218, 247, 247, 265, 265, 322, 322, 336, 336, 372, 372, 398, 398, 424, 424, 458, 458, 499, 499, 530, 530, 533, 533, 632, 632]}}, "density_of_states": {"bin_width_cm-1": 40, "percent_of_modes": [0, 5, 16, 16, 10, 10, 6, 3, 4, 7, 6, 5, 1, 6, 2, 3, 0]}, "mean_frequency_cm-1": 263, "mean_frequency_by_element_cm-1": {"K": 136, "Zn": 185, "O": 385}, "debye_temperature_of_the_mean_frequency_K": 504, "widest_gap_cm-1": 0, "zero_point_energy_meV_per_atom": 48.9, "vibrational_free_energy_meV_per_atom": {"50 K": 49, "100 K": 46, "200 K": 32, "298 K": 10, "600 K": -99, "1000 K": -302}, "vibrational_entropy_J_per_K_mol_atoms": {"50 K": 2.2, "100 K": 7.8, "200 K": 18.2, "298 K": 26.1, "600 K": 42.1, "1000 K": 54.4}, "isochoric_heat_capacity_J_per_K_mol_atoms": {"50 K": 5.0, "100 K": 11.4, "200 K": 18.3, "298 K": 21.2, "600 K": 23.9, "1000 K": 24.5}, "isochoric_specific_heat_at_298_K_J_per_g_K": 0.565, "mean_on_site_force_constant_N_per_m": {"K": 48, "Zn": 177, "O": 160}, "rms_displacement_along_one_axis_at_298_K_Å": {"K": 0.124, "Zn": 0.091, "O": 0.099}, "rms_displacement_along_one_axis_at_0_K_Å": {"K": 0.06, "Zn": 0.043, "O": 0.06}, "rms_displacement_by_axis_at_298_K_Å": {"K": {"a": 0.128, "b": 0.124, "c": 0.125}, "Zn": {"a": 0.094, "b": 0.091, "c": 0.089}, "O": {"a": 0.104, "b": 0.101, "c": 0.093}}}, "structure": {"cell": {"a": 14.745, "b": 6.359, "c": 5.707, "beta": 102.75}, "sites": [["K", "8f", 0.1185, 0.1218, 0.4875], ["Zn", "4e", 0, 0.5188, 0.25], ["Zn", "8f", 0.1914, 0.3829, 0.0853], ["O", "8f", 0.0584, 0.3221, 0.0436], ["O", "8f", 0.2363, 0.376, 0.7833]], "relaxed_in": "r²SCAN", "starting_structure": "a calculated one from the Materials Project"}, "ground_state": {"method": "r²SCAN", "program": "dft", "energy_above_hull_meV_per_atom": 0, "magnetic_order": "none"}, "notes_on_the_results": {"notes": ["The optical frequencies at Γ are without the shift of the longitudinal modes, which takes none above the highest.", "The zone's boundary is listed only where a wave doubles the cell. The softest mode there has 52% of its kinetic energy on Zn, 32% on K and 16% on O, and moves the atoms mostly along b.", "The spectrum has no gap wider than 6 cm⁻¹."]}, "run_times": {"this_property": ["r²SCAN single point (18 atoms, 120 k-points): 31 s on 4 vCPUs (AMD EPYC).", "r²SCAN single point, 124 runs: from 12 s (18 atoms, 120 k-points) to 55 s (36 atoms, 60 k-points) on 16 vCPUs, summing to 56 min.", "r²SCAN DFPT permittivity and Born charges with their ground state (18 atoms, 60 k-points, further k-points of its own for the field's response): 50 s on 16 vCPUs (AMD EPYC).", "phonopy, phonon spectrum and thermal properties from given force constants (18 atoms): 7 s on 4 vCPUs (AMD EPYC).", "phonopy, phonon density of states from given force constants (18 atoms): 4 s on 4 vCPUs (AMD EPYC).", "phonopy, phonon dispersion from given force constants (18 atoms): 2 s on 4 vCPUs (AMD EPYC).", "Together these used 15 vCPU-hours."]}}